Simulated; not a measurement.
{"formula": "SrPd2InGe", "space_group": "P4/nmm", "property": "optical response and colour of a metal", "method": {"name": "r²SCAN", "program": "dft", "known_error": "In our tests on 21 metals, its reflectance near 633 nm missed the measured one by 4 percentage points in the median, but by 19 to 28 in copper, TiN and AuAl₂, and in an earlier test by 38 in VN."}, "notes": ["The spectrum is that of independent particles, without local fields or spin–orbit coupling. The free electrons' damping isn't calculated, but taken as 0.1 eV. The transitions between bands are smeared by 0.1 eV, and their lifetimes, which would smooth peaks and dips, are left out.", "A reflectance is a flat surface's at normal incidence, and the colour is that of its mirror reflection in daylight. They and ε are means over polarisations. The film is free-standing and has that mean ε, and the sunlight is AM1.5G. The sphere is far smaller than the wavelength, and a value for a range is a mean over photon energy.", "The lowest plasmon is taken as the first energy at which ε₁ rises through zero with an ε₂ under 2, or under 5 if that zero is sharp. The strongest peak of energy loss can lie far higher. Over 8 eV ε₁ often grazes zero, so the plasmon can be many eV wide, and another zero could have counted. Its energy hasn't been tested against measurement."], "values": {"unscreened_plasma_energy_of_free_electrons_eV": 5.0, "least_unscreened_plasma_energy_over_polarisations_eV": 4.09, "polarisation_of_plasmon_and_onset": "across c", "lowest_plasmon_eV": 12.03, "interband_onset_eV": null, "reflectance_percent": {"450 nm": 43, "550 nm": 68, "633 nm": 72, "650 nm": 72}, "permittivity_at_633_nm": {"ε1": -12, "ε2": 9.4}, "interband_ε2": {"0.5 eV": 71, "0.75 eV": 50, "1 eV": 28, "1.25 eV": 20, "1.5 eV": 18, "2 eV": 8.6, "3 eV": 5.9, "5 eV": 6.0}, "plasmonic_quality_−ε1/ε2_at_633_nm": 1.2, "colour_CIELAB": {"L*": 85, "a*": -3, "b*": 21, "C*": 21}, "sunlight_absorbed_by_an_opaque_piece_percent": 31, "daylight_through_a_10_nm_film_percent": 47, "width_of_hyperbolic_range_eV": 0.0, "absorption_of_a_small_sphere_in_water_um2_per_um3": {"400 to 700 nm": 36, "700 to 1350 nm": 4.7}, "mean_interband_ε2_from_800_to_2500_nm": 35}, "structure": {"origin_choice": 2, "cell": {"a": 4.447, "c": 10.773}, "sites": [["Sr", "2c", 0.25, 0.25, 0.2342], ["Pd", "2a", 0.75, 0.25, 0], ["Pd", "2c", 0.25, 0.25, 0.6547], ["In", "2b", 0.75, 0.25, 0.5], ["Ge", "2c", 0.25, 0.25, 0.8867]], "relaxed_in": "r²SCAN", "starting_structure": "a guess, made by putting other elements into another crystal's structure, and relaxing or resizing it with learned potentials"}, "ground_state": {"method": "r²SCAN", "program": "dft", "energy_above_hull_meV_per_atom": 0, "magnetic_order": "none"}, "notes_on_the_results": {"notes": ["The free electrons' plasma energy is 5.00 eV (5.4 across c and 4.1 along c). The plasmon is given for light polarised across c, where the crystal conducts best. That polarisation's ε₁ first rises through zero at 4.13 eV, but with an ε₂ of 4.9 that is too damped to count as a plasmon. With such a loss a zero counts only if its width is under a fifth of its energy, and this one's width is 2.16 eV. The lowest zero that is sharp, or has little loss, is the plasmon at 12.03 eV.", "Up to 8 eV, the mean ε₂ of the transitions between bands has local peaks of 6.4 at 3.2 eV and 6.0 at 5.0 eV. For light polarised across c, the ε₂ of the transitions between bands is already over 1 at 0.3 eV, the lowest energy that is looked at, so no onset is given. A clear window, in which it stays under 1 just above the plasmon, is looked for only where the plasmon lies under 5 eV.", "At 633 nm, by axis, ε is −9.7 + 10i across c and −15 + 7.7i along c. Depending on the polarisation, it reflects 67% across c and 81% along c, a contrast of 14 points.", "Between 0.5 and 5 eV, a small sphere of it in water absorbs with its most prominent peak at 2.66 eV, where its cross-section for each volume is 71 μm² per μm³ and ε is −3.3 + 2.4i for the polarisation that absorbs most. The sphere's plasmon needs ε₁ near −3.5 and a small ε₂.", "From 5.32 eV to 6.47 eV, ε₁ is negative for one polarisation and positive for another, and that is the widest of several such stretches. But to count as hyperbolic it has to be larger in size than ε₂ in both, and no such range is 0.05 eV wide. Within that stretch it comes nearest at 5.96 eV, where ε is 0.77 + 4.2i across c and −1.0 + 3.8i along c."]}, "run_times": {"this_property": ["r²SCAN single point with independent-particle optics (10 atoms, 294 k-points, 147-point k-mesh for the optics, 169 bands, k·p interpolation between the k-points): 81 s on 4 vCPUs (AMD EPYC)."]}}